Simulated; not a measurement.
{"formula": "C9H24Ga2N2", "space_group": "P2/c", "property": "relaxed structure and formation energy", "method": {"name": "r²SCAN+rVV10", "program": "dft", "known_error": "On molecular and organic crystals with hydrogen in our tests, none with a Hubbard U, it put 14 formation energies 0.1 eV per atom below their measured enthalpies, and made volumes 5% too small, on average. Its competing phases and elements may have used any of our builds. Put on one zero, their energies agreed within 0.13 meV per atom in nine of ten, but about one magnetic run in fifty ended in another state."}, "notes": ["The hull is built from a list of measured and predicted phases of these elements, in the same method. Most of those were relaxed by a learned potential and then loosely by DFT, which in a few left the potential's cell as it was.", "The formation energy leaves out zero-point energy, which matters with so much hydrogen.", "The cohesive energy is relative to free atoms, and not to free molecules.", "An organic compound can lie far above the hull and still keep, since its bonds change only over high barriers.", "The groups are judged by their atoms' distances, and leave out bonds to metals.", "A label such as H1 counts that element's sites, in the structure's order.", "Our list of phases has no other structure of this formula, so none was compared.", "In a crystal of molecules, the gap in r²SCAN+rVV10 was typically 35 to 45% narrower than by G₀W₀ in our tests."], "values": {"formation_energy_eV_per_atom": -0.126, "energy_above_hull_meV_per_atom": 160, "cohesive_energy_eV_per_atom": 3.94, "band_gap_eV": 5.17, "gap_is_direct": false, "least_direct_gap_eV": 5.21, "density_g_per_cm3": 1.6, "volume_Å3_per_atom": 8.41, "magnetic_order": "none", "covalent_groups_of_non_metals_per_formula_unit": {"C5H12N2": 1, "CH3": 4}, "dimensions_of_bonding": 0, "is_polar": false, "nearest_neighbours_Å": {"H–C": 1.09, "N–C": 1.47, "Ga–C": 1.97}, "neighbours": {"N": "3 C (2 at 1.47 and 1 at 1.49 Å) and 1 Ga at 2.12 Å", "H1, H2, H3, H4, H5, H6, H7, H8, H9, H10, H11 and H12": "1 C at 1.09 to 1.10 Å", "Ga": "3 C (1 at 1.97, 1 at 1.99 and 1 at 2.02 Å) and 1 N at 2.12 Å [GaC₃N, with angles of 85 to 122°; 1 more N at 2.83 Å]", "C1": "2 H at 1.10 Å (109° apart) and 2 N at 1.47 Å (N–C–N 107°)", "C2": "2 H at 1.09 and 1.10 Å (108° apart), 1 N at 1.49 Å and 1 Ga at 2.02 Å (N–C–Ga 106°)", "C3 and C4": "3 H at 1.09 to 1.10 Å and 1 Ga at 1.97 to 1.99 Å", "C5": "3 H (2 at 1.09 and 1 at 1.10 Å) and 1 N at 1.47 Å"}, "shortest_distances_of_other_pairs_Å": {"Ga–Ga": 3.64}, "lowest_mixture_of_other_formulas": [{"formula": "CH4", "space_group": "I-43m", "share_of_atoms": 0.811, "formation_energy_eV_per_atom": -0.258, "structure_is_from": "the Materials Project"}, {"formula": "GaN", "space_group": "P6_3mc", "share_of_atoms": 0.108, "formation_energy_eV_per_atom": -0.713, "structure_is_from": "the Materials Project"}, {"formula": "C", "share_of_atoms": 0.081}], "energy_above_that_mixture_meV_per_atom": 160}, "structure": {"cell": {"a": 7.586, "b": 7.204, "c": 12.528, "beta": 114.56}, "sites": [["N", "4g", 0.1711, 0.1941, 0.2909], ["H", "4g", -0.0057, 0.0154, 0.6773], ["H", "4g", 0.1639, 0.3291, 0.8151], ["H", "4g", 0.1655, 0.2819, 0.6205], ["H", "4g", 0.1797, 0.0796, 0.5454], ["H", "4g", 0.1972, 0.2907, 0.9616], ["H", "4g", 0.2249, 0.2154, 0.1397], ["H", "4g", 0.2685, 0.4211, 0.2236], ["H", "4g", 0.3815, 0.3984, 0.9327], ["H", "4g", 0.3454, 0.003, 0.4188], ["H", "4g", 0.3795, 0.2338, 0.6027], ["H", "4g", 0.3655, -0.01, 0.2824], ["H", "4g", 0.4728, 0.1786, 0.3798], ["Ga", "4g", 0.1125, 0.3669, 0.4096], ["C", "2e", 0, 0.0728, 0.25], ["C", "4g", 0.1687, 0.3046, 0.1895], ["C", "4g", 0.2245, 0.3883, 0.9034], ["C", "4g", 0.2214, 0.2262, 0.5594], ["C", "4g", 0.3494, 0.0842, 0.3465]], "relaxed_in": "r²SCAN+rVV10", "before_relaxation": {"source": "a measured one from the Crystallography Open Database", "space_group": "P2/c", "cell": {"a": 7.779, "b": 7.404, "c": 12.817, "beta": 115.02}, "sites": [["N", "4g", 0.1679, 0.1917, 0.2894], ["H", "4g", 0, 0.005, 0.689], ["H", "4g", 0.151, 0.341, 0.828], ["H", "4g", 0.18, 0.273, 0.601], ["H", "4g", 0.194, 0.102, 0.536], ["H", "4g", 0.204, 0.318, 0.956], ["H", "4g", 0.21, 0.226, 0.146], ["H", "4g", 0.24, 0.4, 0.213], ["H", "4g", 0.337, 0.41, 0.918], ["H", "4g", 0.343, 0.018, 0.401], ["H", "4g", 0.359, 0.237, 0.589], ["H", "4g", 0.36, 0.002, 0.29], ["H", "4g", 0.443, 0.164, 0.368], ["Ga", "4g", 0.116, 0.3598, 0.4073], ["C", "2e", 0, 0.0727, 0.25], ["C", "4g", 0.1607, 0.2994, 0.1882], ["C", "4g", 0.2215, 0.3989, 0.9026], ["C", "4g", 0.2272, 0.2256, 0.5558], ["C", "4g", 0.3431, 0.0833, 0.3421]]}}, "measured": ["Measured at 133 K: a = 7.779 Å, b = 7.404 Å, c = 12.817 Å and β = 115.02° (Lustig and Mitzel, Chemical Communications, 2000; COD 7111005). The relaxed volume is 6.9% smaller. In the measured cell, the relaxed fractional coordinates put every atom but H within 0.09 Å of its measured place, and every H within 0.33 Å. A measured place of H is often rough, above all where it was found with X-rays, which hardly see H and put it too near the atom that it is bonded to."], "notes_on_the_results": {"notes": ["DFT reaches this structure both by itself and after a learned potential has taken the relaxation's first steps. No distortion of lower symmetry was looked for, except any that an order of spins or orbitals brings, so the crystal may be unstable against one.", "Its volume ends 7% smaller than in the measured structure from which it began. The calculation leaves out thermal and zero-point expansion.", "The strongest bonds, judged by their lengths, form separate Ga₂C₉N₂H₂₄ groups, and the shortest contact between those is H–H at 2.22 Å. Between atoms other than H it is C–C at 3.68 Å.", "The formation energy is relative to N₂ molecules, H₂ molecules, α-Ga and graphite.", "No moments survive from a start with parallel spins.", "The band gap is indirect, from a point near k = (0.16, 0, 0.29) to Γ. At their nearest, the two edges' k-points lie 0.25 Å⁻¹ apart. The least direct gap lies at Γ. Here k is in the reciprocal axes of the conventional cell."]}, "run_times": {"relaxation_and_ground_state": ["The learned potential PET-MAD, first guess at the structure, which DFT may not use (74 atoms): 29 s on 4 vCPUs (Intel Xeon).", "r²SCAN+rVV10 single point, 2 runs (74 atoms, 18 k-points, spin-polarised): 9 to 10 s each on 16 vCPUs (AMD EPYC).", "r²SCAN+rVV10 relaxation, 4 runs (74 atoms): from 14 s (60 k-points, 2 steps) to 22 s (18 k-points, 10 steps) on 16 vCPUs, summing to 73 s.", "r²SCAN+rVV10 single point with band energies, 3 runs (74 atoms, 18 k-points): from 10 s (bands at 11 k-points) to 23 s (bands at 69 k-points) on 16 vCPUs (AMD EPYC), summing to 45 s.", "Together these used 38 vCPU-minutes."]}}